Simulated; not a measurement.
{"formula": "AuSnGeTe3", "space_group": "P2_1/m", "property": "plasma frequency and Fermi velocity", "method": {"name": "r²SCAN+rVV10", "program": "The DFT code and BoltzTraP2 26.3.1", "known_error": "In our tests on 28 metals, its plasma frequencies missed the measured ones by 13% in the median and were mostly too high, most of all in the magnets Fe and FeSn, at 1.7 and 2.6 times the measured."}, "notes": ["BoltzTraP2 interpolated the bands from 1254 irreducible k-points. The sums over the Fermi surface are at 300 K, without spin–orbit coupling. The plasma frequency is Drude's, unscreened. All electrons are taken to have one mean free path λ, which isn't calculated. Correlations that make electrons heavier are left out."], "structure": {"cell": {"a": 8.373, "b": 4.318, "c": 9.304, "beta": 99.28}, "sites": [["Au", "2e", 0.1023, 0.25, 0.0076], ["Sn", "2e", 0.1554, 0.25, 0.6915], ["Ge", "2e", 0.6486, 0.25, 0.6419], ["Te", "2e", 0.1181, 0.25, 0.3658], ["Te", "2e", 0.5833, 0.25, 0.319], ["Te", "2e", 0.709, 0.25, 0.9556]], "relaxed_in": "r²SCAN+rVV10", "starting_structure": "a calculated one from the Alexandria database"}, "values": {"plasma_frequency_eV": 3.19, "rms_fermi_velocity_1e5_m_per_s": 5.8, "resistivity_times_mean_free_path_1e-16_ohm_m2": 29.9, "lowest_plasma_frequency_eV": 2.21, "highest_plasma_frequency_eV": 3.69, "resistivity_times_mean_free_path_along_best_axis_1e-16_ohm_m2": 21.8, "resistivity_times_mean_free_path_along_worst_axis_1e-16_ohm_m2": 57.5}, "ground_state": {"method": "r²SCAN+rVV10", "program": "dft", "energy_above_hull_meV_per_atom": 58, "magnetic_order": "none"}, "notes_on_the_results": {"notes": ["The plasma frequency is 3.69 eV at 4° from c, 3.47 along b and 2.21 at 4° from the normal to the bc plane, with a root mean square of 3.19. On their own k-mesh, these sums have 0.32 states per eV and atom at the Fermi level.", "The resistivity times λ is 21.8 × 10⁻¹⁶ Ω m² at 5° from c, 26.9 along b and 57.5 at 5° from the normal to the bc plane, with a harmonic mean of 29.9."]}, "run_times": {"this_property": ["r²SCAN+rVV10 single point with band energies, 7 runs (12 atoms, 144 k-points): from 14 s (bands at 64 k-points) to 46 s (bands at 1,254 k-points) on 16 vCPUs, summing to 3.0 min.", "BoltzTraP2, band interpolation and Boltzmann transport, 4 runs (12 atoms, 4 bands): from 4 s (64 irreducible k-points) to 11 s (1,254 irreducible k-points) on 4 vCPUs (AMD EPYC), summing to 25 s.", "Together these used 50 vCPU-minutes."]}}